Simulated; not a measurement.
{"formula": "Hf2VFe3", "space_group": "R-3m", "property": "plasma frequency and Fermi velocity", "method": {"name": "r²SCAN", "program": "The DFT code and BoltzTraP2 26.3.1", "known_error": "In our tests on 28 metals, its plasma frequencies missed the measured ones by 13% in the median and were mostly too high, most of all in the magnets Fe and FeSn, at 1.7 and 2.6 times the measured."}, "notes": ["BoltzTraP2 interpolated the bands from 231 irreducible k-points. The sums over the Fermi surface are at 300 K, without spin–orbit coupling. The plasma frequency is Drude's, unscreened. All electrons are taken to have one mean free path λ, which isn't calculated. Correlations that make electrons heavier are left out.", "These are the figures of the magnetic order that is given, and can change much with that order.", "The remaining notes are on the crystal's structure and ground state.", "r²SCAN puts the magnetic metals Cr, Fe and Co too low in energy beside many of their compounds, so one that has been made can seem unstable, most of all where that element is among its competing phases.", "r²SCAN can give a metal moments that are too large, or that the real one lacks, and can choose the wrong order."], "values": {"plasma_frequency_eV": 3.95, "rms_fermi_velocity_1e5_m_per_s": 3.62, "resistivity_times_mean_free_path_1e-16_ohm_m2": 11.9, "lowest_plasma_frequency_eV": 3.93, "highest_plasma_frequency_eV": 4.0, "resistivity_times_mean_free_path_along_best_axis_1e-16_ohm_m2": 11.7, "resistivity_times_mean_free_path_along_worst_axis_1e-16_ohm_m2": 12.0, "spin_polarisation_of_current_percent": 4}, "structure": {"cell": {"a": 5.034, "c": 12.189}, "sites": [["Hf", "6c", 0, 0, 0.375], ["V", "3a", 0, 0, 0], ["Fe", "9d", 0.5, 0, 0.5]], "relaxed_in": "r²SCAN", "starting_structure": "a calculated one from the Alexandria database"}, "ground_state": {"method": "r²SCAN", "program": "dft", "energy_above_hull_meV_per_atom": 10, "magnetic_order": "ferrimagnetic"}, "notes_on_the_results": {"notes": ["The plasma frequency is 3.93 eV in the ab plane and 4.00 along c, with a root mean square of 3.95.", "The resistivity times λ is 12.0 × 10⁻¹⁶ Ω m² in the ab plane and 11.7 along c, with a harmonic mean of 11.9.", "The mean plasma frequency is 2.85 eV for the majority spin and 2.74 eV for the minority spin, which add in squares. In these sums the two spins have 0.42 and 0.26 states per eV and atom, with root-mean-square velocities of 3.32 and 4.06 × 10⁵ m/s. With one relaxation time, the current's spin polarisation is 4%, in favour of the majority spin."]}, "run_times": {"this_property": ["r²SCAN single point with band energies, 3 runs (6 atoms, 1,024 k-points, spin-polarised): from 16 s (bands at 231 k-points) to 20 s (bands at 320 k-points) on 16 vCPUs (AMD EPYC), summing to 53 s.", "BoltzTraP2, band interpolation and Boltzmann transport, 2 runs (6 atoms, 9 bands): 6 s (111 irreducible k-points) and 6 s (231 irreducible k-points) on 4 vCPUs (AMD EPYC).", "Together these used 15 vCPU-minutes."]}}